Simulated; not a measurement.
{"formula": "Ta4Nb2Mo", "space_group": "P-1", "property": "optical response and colour of a metal", "method": {"name": "r²SCAN", "program": "dft", "known_error": "In our tests on 21 metals, its reflectance near 633 nm missed the measured one by 4 percentage points in the median, but by 19 to 28 in copper, TiN and AuAl₂, and in an earlier test by 38 in VN."}, "notes": ["The spectrum is that of independent particles, without local fields or spin–orbit coupling. The free electrons' damping isn't calculated, but taken as 0.1 eV. The transitions between bands are smeared by 0.1 eV, and their lifetimes, which would smooth peaks and dips, are left out.", "A reflectance is a flat surface's at normal incidence, and the colour is that of its mirror reflection in daylight. They and ε are means over polarisations. The film is free-standing and has that mean ε, and the sunlight is AM1.5G. The sphere is far smaller than the wavelength, and a value for a range is a mean over photon energy.", "The lowest plasmon is taken as the first energy at which ε₁ rises through zero with an ε₂ under 2, or under 5 if that zero is sharp. The strongest peak of energy loss can lie far higher. Over 8 eV ε₁ often grazes zero, so the plasmon can be many eV wide, and another zero could have counted. Its energy hasn't been tested against measurement."], "values": {"unscreened_plasma_energy_of_free_electrons_eV": 6.55, "least_unscreened_plasma_energy_over_polarisations_eV": 6.34, "polarisation_of_plasmon_and_onset": "none, as they are those of the mean ε", "lowest_plasmon_eV": 22.15, "interband_onset_eV": null, "reflectance_percent": {"450 nm": 51, "550 nm": 52, "633 nm": 54, "650 nm": 55}, "permittivity_at_633_nm": {"ε1": -2.2, "ε2": 17}, "interband_ε2": {"0.5 eV": 107, "0.75 eV": 37, "1 eV": 17, "1.25 eV": 13, "1.5 eV": 13, "2 eV": 17, "3 eV": 18, "5 eV": 18}, "plasmonic_quality_−ε1/ε2_at_633_nm": 0.13, "colour_CIELAB": {"L*": 77, "a*": 1, "b*": 1, "C*": 1}, "sunlight_absorbed_by_an_opaque_piece_percent": 32, "daylight_through_a_10_nm_film_percent": 25, "width_of_hyperbolic_range_eV": 0.0, "absorption_of_a_small_sphere_in_water_um2_per_um3": {"400 to 700 nm": 14, "700 to 1350 nm": 4.9}, "mean_interband_ε2_from_800_to_2500_nm": 29}, "structure": {"cell": {"a": 2.868, "b": 7.072, "c": 7.144, "alpha": 118.25, "beta": 97.38, "gamma": 97.5}, "sites": [["Ta", "2i", 0.1304, 0.5778, 0.8612], ["Ta", "2i", 0.2809, 0.1403, 0.7169], ["Nb", "2i", 0.4479, 0.7141, 0.5732], ["Mo", "1a", 0, 0, 0]], "relaxed_in": "r²SCAN", "starting_structure": "a calculated one from the Alexandria database"}, "ground_state": {"method": "r²SCAN", "program": "dft", "energy_above_hull_meV_per_atom": 38, "magnetic_order": "none"}, "notes_on_the_results": {"notes": ["The free electrons' plasma energy is 6.55 eV (6.7 at 27° from c, 6.6 at 18° from b and 6.3 at 21° from a). The mean ε₁ first rises through zero at 2.23 eV, but with an ε₂ of 18 that is too damped to count as a plasmon. The lowest zero that is sharp, or has little loss, is the plasmon at 22.15 eV.", "Up to 8 eV, the mean ε₂ of the transitions between bands has local peaks of 18 at 2.6 eV and 19 at 5.2 eV. It is already over 1 at 0.3 eV, the lowest energy that is looked at, so no onset is given. A clear window, in which it stays under 1 just above the plasmon, is looked for only where the plasmon lies under 5 eV.", "The absorption of a small sphere of it in water has no strong, clear peak between 0.5 and 5 eV, but rises to 28 μm² per μm³ by 5 eV. The sphere's plasmon needs ε₁ near −3.5 and a small ε₂.", "From 3.27 eV to 4.05 eV, ε₁ is negative for one polarisation and positive for another, and that is the widest of several such stretches. But to count as hyperbolic it has to be larger in size than ε₂ in both, and no such range is 0.05 eV wide. Within that stretch it comes nearest at 3.75 eV, where ε is −0.46 + 15i nearly perpendicular to the ac plane and 0.46 + 15i at 26° from c."]}, "run_times": {"this_property": ["r²SCAN single point with independent-particle optics (7 atoms, 540 k-points, 120 bands, k·p interpolation between the k-points): 34 s on 16 vCPUs (AMD EPYC)."]}}